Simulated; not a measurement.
{"formula": "Nb2Ir2GaBi", "space_group": "I-42d", "property": "relaxed structure and formation energy", "method": {"name": "r²SCAN", "program": "dft", "known_error": "On alloys and other crystals with few anions or none in our tests, it missed measured formation enthalpies by 0.05 eV per atom and volumes by 1.5% on average. Its competing phases and elements may have used any of our builds. Put on one zero, their energies agreed within 0.13 meV per atom in nine of ten, but about one magnetic run in fifty ended in another state."}, "notes": ["A learned potential took the relaxation's first steps, and DFT finished it. No distortion of lower symmetry was looked for, except any that an order of spins or orbitals brings, so the crystal may be unstable against one.", "The values with spin–orbit coupling rest on a further run, with no atom moved. All the others leave it out. In our tests on four compounds of Pb, formation energies lay 0.12 eV per atom below measured enthalpies on average without the coupling, and 0.03 below with it.", "The hull is built from a list of measured and predicted phases of these elements, in the same method. Most of those were relaxed by a learned potential and then loosely by DFT, which in a few left the potential's cell as it was.", "In our tests the cohesive energies of 22 transition metals missed by 0.4 eV per atom on average, and a compound carries its elements' errors in proportion.", "Without spin–orbit coupling, which lowers free atoms of Tl, Pb, Bi and Po, the cohesive energy is too high.", "Our list of phases has no other structure of this formula, so none was compared.", "In an intermetallic compound, boride, carbide or silicide of a transition metal, the gap in r²SCAN can be too wide as well as too narrow."], "caution": "Some of these results are doubtful; see the notes after them.", "values": {"formation_energy_eV_per_atom": -0.484, "energy_above_hull_meV_per_atom": 30, "cohesive_energy_eV_per_atom": 5.86, "band_gap_eV": 0.68, "gap_is_direct": true, "least_direct_gap_eV": 0.68, "density_g_per_cm3": 12.02, "volume_Å3_per_atom": 19.55, "magnetic_order": "none", "formation_energy_with_spin_orbit_eV_per_atom": -0.453, "band_gap_with_spin_orbit_eV": 0.68, "least_direct_gap_with_spin_orbit_eV": 0.69, "dimensions_of_bonding": 3, "is_polar": false, "nearest_neighbours_Å": {"Nb–Ir": 2.57, "Ir–Ga": 2.62, "Ir–Bi": 2.72}, "neighbours": {"Nb": "4 Ir (2 at 2.57 and 2 at 2.77 Å), 3 Ga (1 at 2.99 and 2 at 3.09 Å) and 3 Bi (2 at 3.09 and 1 at 3.16 Å)", "Ir": "4 Nb (2 at 2.57 and 2 at 2.77 Å), 2 Ga at 2.62 Å and 2 Bi at 2.72 Å", "Ga": "4 Ir at 2.62 Å and 6 Nb (2 at 2.99 and 4 at 3.09 Å)", "Bi": "4 Ir at 2.72 Å and 6 Nb (4 at 3.09 and 2 at 3.16 Å)"}, "lowest_mixture_of_other_formulas": [{"formula": "NbIrGa", "space_group": "P-62m", "share_of_atoms": 0.5, "formation_energy_eV_per_atom": -0.635, "structure_is_from": "OQMD"}, {"formula": "NbIr", "space_group": "Cmcm", "share_of_atoms": 0.333, "formation_energy_eV_per_atom": -0.59}, {"formula": "Bi", "share_of_atoms": 0.167}], "energy_above_that_mixture_meV_per_atom": 30}, "structure": {"cell": {"a": 6.174, "c": 12.308}, "sites": [["Nb", "8c", 0, 0, 0.2432], ["Ir", "8d", 0.2352, 0.25, 0.125], ["Ga", "4a", 0, 0, 0], ["Bi", "4b", 0, 0, 0.5]], "relaxed_in": "r²SCAN", "before_relaxation": {"source": "a calculated one from the Open Quantum Materials Database", "space_group": "I-42d", "cell": {"a": 6.214, "c": 12.387}, "sites": [["Nb", "8c", 0, 0, 0.2434], ["Ir", "8d", 0.2348, 0.25, 0.125], ["Ga", "4a", 0, 0, 0], ["Bi", "4b", 0, 0, 0.5]]}}, "notes_on_the_results": {"notes": ["With a gap as narrow as this crystal's, r²SCAN can put the wrong valley lowest, as it does in Ge.", "The formation energy is relative to bcc Nb, fcc Ir, α-Ga and rhombohedral Bi.", "No moments survive from a start with parallel spins.", "The band gap is direct, at Γ.", "Spin–orbit coupling changes the gap by at most a third, and on average narrows the direct gaps by under a third of the least one, so the bands are taken not to be inverted by it."]}, "run_times": {"relaxation_and_ground_state": ["The learned potential PET-MAD, first guess at the structure, which DFT may not use (12 atoms): 16 s on 4 vCPUs (AMD EPYC).", "r²SCAN single point, 4 runs (12 atoms): from 22 s (75 k-points) to 44 s (6×6×6 k-mesh) on 4 vCPUs (Intel Xeon), summing to 2.2 min.", "r²SCAN relaxation (12 atoms, 75 k-points, 6 steps): 25 s on 4 vCPUs (Intel Xeon).", "r²SCAN single point with band energies, 2 runs (12 atoms, 5×5×5 k-mesh): 29 s (bands at 6 k-points) and 67 s (bands at 61 k-points) on 4 vCPUs (Intel Xeon).", "r²SCAN+SOC single point with band energies, 2 runs (12 atoms, 75 k-points): 39 s (bands at 8 k-points) and 39 s (with a search for the band edges over many further k-points) on 16 vCPUs.", "Together these used 39 vCPU-minutes."]}}